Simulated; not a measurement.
{"material": "amorphous Si₅₅N₂₈C₁₂H₅ at 2.424 g/cm³", "family": "covalent amorphous films", "design": {"base": "Si", "second": "H", "second_percent": 5, "third": "C", "third_percent": 12, "fourth": "N", "fourth_percent": 28, "packing": 91}, "nominal_atomic_percent": {"C": 12.0, "H": 5.0, "N": 28.0, "Si": 55.0}, "method": "One cell of this glass, which learned potentials quenched from the melt and DFT then relaxed. One cell's values scatter about the glass's. Springs hindered gas molecules from forming while it was hot, and where there is Si they also hinder any O from bonding to C or H. The density is an input. So fast a quench leaves far more dangling bonds than a real film has, and the composition may really crystallise or unmix. VASP then calculated the cells in r²SCAN+rVV10 at one k-point, without spin. A cell counts as relaxed if no force is over 0.15 eV/Å. A learned potential proposes how the ions follow a strain or a field, and directions in which it slides are pinned. That can leave one cell's modulus a fifth too high. The moduli are Voigt's averages, an upper bound. Neighbours are counted within 0.4 Å of the sum of their covalent radii but not across four-membered rings, and their means are over the atoms other than hydrogen. The mean bond length averages each kind of bond's median, and leaves out bonds to hydrogen. The formation energy is from the elements' crystals and molecules, whose runs had their own cutoff and k-meshes, with no correction. The electrons' responses are plain r²SCAN's. The spectrum is of independent electrons on a finer mesh, with the empty bands raised by HSE06's shift. The index is at 633 nm, from ε∞ in a finite field, with that spectrum's dispersion. A defect's absorption can pull a cell's index below √ε∞.", "check_against_measurements": {"summary": "Against measurements on deposited films, at their measured densities, this method's mean error, and its root-mean-square error in a change, were: Young's modulus 15% high and 31% (9 cases, and 4 with no value); index 31% high and 76% (10 cases, and 7 with no value); dielectric constant κ 4% low and 23% (13 cases, and 1 with no value). Over amorphous materials of all sorts, they were 1% high and 2% for 50 bond lengths, and 1% high and 13% for 53 coordination numbers. The index did no better than predicting no change. No formation energy or thermal conductivity was compared.", "properties": {"Young's modulus": {"bar": "missed, with an error in a change of 31%, against a bar of 22% and 143% for predicting no change", "least_change_taken_as_resolved": "37%"}, "dielectric constant κ": {"bar": "missed, with an error in a change of 23%, against a bar of 15% and 40% for predicting no change", "least_change_taken_as_resolved": "27%"}, "mean bond length": {"bar": "missed, with an error in a change of 2.7% among films, against a bar of 2% and 22% for predicting no change", "least_change_taken_as_resolved": "4%"}, "mean coordination number": {"bar": "missed, with an error in a change of 13% (15% among films), against a bar of 10% and 69% for predicting no change", "least_change_taken_as_resolved": "17%"}}, "failed": {"refractive index": "an error in a change of 76%, against a bar of 3.5% and 18% for predicting no change"}}, "atoms_in_the_cell": {"C": 13, "H": 5, "N": 29, "Si": 58}, "density_g_per_cm3": 2.424, "youngs_modulus_gpa": 165.014, "mean_coordination": 3.63, "mean_bond_length_angstrom": 1.964, "formation_energy_ev_per_atom": -0.301, "pressure_gpa": -5.929, "bulk_modulus_gpa": 93.283, "shear_modulus_gpa": 68.461, "hse06_gap_between_levels_at_gamma_ev": 0.32, "failures": ["It gave no response to a field. Its gap in r²SCAN is under 0.25 eV, which is too narrow for a finite field."], "structure_from_the_learned_potential": {"cubic_cell_side_angstrom": 11.459, "positions_angstrom": {"C": [[0.684, 3.673, 2.891], [0.014, 9.328, 5.303], [10.566, 0.989, 4.107], [6.958, 9.559, 2.909], [7.358, 9.577, 1.616], [5.457, 4.796, 2.194], [10.804, 4.086, 3.423], [3.409, 4.171, 4.041], [7.8, 1.857, 6.89], [8.795, 8.208, 5.486], [9.672, 0.312, 4.91], [1.002, 3.314, 1.556], [1.185, 10.424, 4.875]], "H": [[10.96, 9.481, 2.401], [6.52, 8.005, 10.259], [5.261, 0.653, 7.275], [8.504, 8.408, 10.868], [5.349, 2.603, 0.437]], "N": [[10.565, 2.408, 7.967], [10.549, 11.24, 8.95], [6.832, 0.441, 4.303], [0.672, 0.397, 1.811], [6.357, 3.929, 4.91], [6.116, 9.432, 5.423], [6.096, 7.143, 3.767], [2.207, 9.488, 2.401], [10.069, 5.497, 0.891], [0.337, 1.836, 10.535], [9.974, 2.122, 1.394], [0.668, 7.491, 1.034], [7.379, 1.093, 1.346], [3.612, 8.575, 4.896], [4.171, 10.965, 3.916], [8.888, 1.512, 10.345], [7.74, 3.739, 0.556], [7.604, 6.586, 1.095], [9.303, 3.979, 5.811], [5.162, 2.029, 3.035], [3.293, 6.912, 2.647], [10.438, 7.054, 3.201], [8.451, 7.626, 6.822], [8.255, 5.268, 3.358], [0.81, 3.345, 5.751], [3.441, 0.363, 1.4], [8.202, 2.444, 3.724], [2.261, 1.478, 3.828], [11.246, 6.123, 5.705]], "Si": [[0.699, 2.23, 7.162], [9.748, 10.077, 5.758], [3.459, 0.353, 9.64], [5.164, 7.46, 9.988], [9.863, 5.507, 2.657], [3.546, 5.217, 2.34], [4.873, 7.269, 7.738], [9.052, 3.127, 7.363], [10.437, 1.434, 9.487], [10.573, 7.571, 4.839], [9.142, 10.46, 8.249], [10.677, 6.296, 9.213], [2.797, 9.809, 4.028], [7.261, 6.43, 7.416], [0.604, 6.491, 7.274], [2.34, 7.962, 1.573], [0.789, 0.412, 3.617], [5.141, 3.639, 3.652], [10.676, 8.142, 1.857], [3.642, 8.733, 11.212], [1.598, 0.052, 6.537], [2.025, 4.499, 0.58], [1.879, 3.131, 4.245], [4.266, 7.199, 4.093], [3.759, 5.396, 5.477], [6.82, 6.026, 2.602], [0.195, 8.729, 7.119], [3.767, 0.949, 3.028], [6.84, 11.077, 0.499], [9.563, 8.149, 8.128], [8.611, 5.129, 9.025], [7.678, 0.279, 9.735], [7.157, 8.409, 4.431], [1.959, 10.859, 1.25], [8.066, 1.177, 5.245], [3.081, 4.241, 9.482], [4.633, 9.089, 6.284], [8.415, 8.178, 0.873], [5.844, 10.536, 4.126], [0.139, 6.057, 0.127], [3.784, 11.135, 7.369], [6.449, 1.538, 8.064], [9.901, 2.409, 3.108], [10.931, 4.437, 5.282], [6.84, 1.491, 2.938], [5.22, 5.083, 10.198], [8.029, 4.021, 4.545], [5.831, 4.81, 6.338], [5.968, 3.937, 0.606], [4.498, 11.044, 0.205], [1.814, 2.169, 9.428], [8.468, 5.292, 0.119], [8.51, 2.158, 0.482], [5.276, 3.62, 8.365], [0.162, 1.837, 0.854], [1.989, 10.161, 10.398], [2.848, 5.792, 7.597], [0.608, 10.478, 8.53]]}}, "structure_relaxed_by_dft": {"cubic_cell_side_angstrom": 11.459, "positions_angstrom": {"C": [[0.789, 3.837, 2.814], [0.025, 9.336, 5.306], [10.576, 1.013, 4.09], [6.967, 9.575, 2.911], [7.375, 9.571, 1.609], [5.452, 4.782, 2.187], [10.798, 4.103, 3.37], [3.456, 4.174, 4.073], [7.824, 1.884, 6.868], [8.811, 8.2, 5.481], [9.673, 0.324, 4.874], [1.142, 3.009, 1.583], [1.201, 10.441, 4.887]], "H": [[10.886, 9.536, 2.464], [6.514, 7.908, 10.306], [5.289, 0.703, 7.275], [8.53, 8.4, 10.871], [5.328, 2.565, 0.427]], "N": [[10.561, 2.429, 7.956], [10.54, 11.235, 8.929], [6.839, 0.455, 4.298], [0.62, 0.257, 1.814], [6.375, 3.908, 4.904], [6.128, 9.446, 5.43], [6.092, 7.16, 3.756], [2.236, 9.469, 2.442], [10.015, 5.533, 0.89], [0.332, 1.79, 10.511], [9.977, 2.093, 1.371], [0.641, 7.57, 1.052], [7.384, 1.086, 1.34], [3.629, 8.589, 4.943], [4.173, 10.986, 3.927], [8.876, 1.498, 10.326], [7.716, 3.728, 0.543], [7.576, 6.6, 1.082], [9.319, 4.0, 5.782], [5.166, 2.02, 3.018], [3.315, 6.92, 2.68], [10.423, 7.08, 3.207], [8.458, 7.588, 6.814], [8.232, 5.278, 3.338], [0.798, 3.343, 5.714], [3.429, 0.322, 1.416], [8.213, 2.458, 3.698], [2.247, 1.483, 3.822], [11.284, 6.13, 5.693]], "Si": [[0.684, 2.252, 7.135], [9.76, 10.078, 5.754], [3.44, 0.373, 9.656], [5.135, 7.41, 10.047], [9.85, 5.524, 2.668], [3.55, 5.211, 2.388], [4.883, 7.268, 7.777], [9.052, 3.165, 7.34], [10.42, 1.43, 9.462], [10.597, 7.578, 4.85], [9.133, 10.456, 8.209], [10.685, 6.295, 9.209], [2.818, 9.824, 4.064], [7.251, 6.402, 7.375], [0.626, 6.477, 7.274], [2.339, 7.956, 1.613], [0.791, 0.402, 3.605], [5.163, 3.627, 3.65], [10.653, 8.198, 1.886], [3.622, 8.721, 11.231], [1.59, 0.083, 6.519], [1.666, 4.624, 1.172], [1.887, 3.171, 4.197], [4.294, 7.224, 4.111], [3.816, 5.414, 5.455], [6.798, 6.03, 2.586], [0.216, 8.724, 7.118], [3.756, 0.962, 3.018], [6.832, 11.07, 0.517], [9.566, 8.161, 8.112], [8.605, 5.134, 9.014], [7.665, 0.278, 9.72], [7.17, 8.416, 4.431], [1.962, 10.803, 1.272], [8.077, 1.198, 5.227], [3.183, 4.107, 9.154], [4.658, 9.102, 6.312], [8.427, 8.176, 0.884], [5.847, 10.555, 4.124], [0.088, 6.109, 0.168], [3.778, 11.152, 7.394], [6.493, 1.567, 8.046], [9.917, 2.451, 3.076], [10.94, 4.452, 5.228], [6.85, 1.495, 2.929], [5.044, 5.052, 10.253], [8.042, 4.035, 4.53], [5.87, 4.794, 6.33], [5.935, 3.906, 0.601], [4.492, 11.054, 0.213], [1.792, 2.142, 9.433], [8.435, 5.294, 0.13], [8.512, 2.147, 0.473], [5.362, 3.631, 8.351], [0.181, 1.737, 0.852], [2.001, 10.147, 10.388], [2.872, 5.804, 7.514], [0.611, 10.496, 8.524]]}}, "run_times": ["melt and quenches on learned NEPs in LAMMPS, and an anneal on PET-MAD-S 1.6, 6 runs (102 to 105 atoms): 3,298 to 4,857 s each on 4 vCPUs (AMD EPYC).", "r²SCAN+rVV10 relaxation in VASP, 6 runs (102 to 105 atoms): 415 to 811 s each on 16 vCPUs (AMD EPYC, Intel Xeon).", "r²SCAN response to a field in VASP, 2 runs (102 to 103 atoms): 1,237 to 2,216 s each on 16 vCPUs (AMD EPYC).", "r²SCAN+rVV10 force constants in VASP, 2 runs (102 to 103 atoms): 883 to 918 s each on 16 vCPUs (AMD EPYC).", "r²SCAN+rVV10 elastic constants in VASP, 6 runs (102 to 105 atoms): 656 to 1,304 s each on 16 vCPUs (AMD EPYC, Intel Xeon).", "HSE06 levels in VASP, 4 runs (102 to 105 atoms): 112 to 143 s each on 16 vCPUs (AMD EPYC, Intel Xeon).", "r²SCAN optical spectrum in VASP, 4 runs (102 to 105 atoms): 280 to 819 s each on 16 vCPUs (AMD EPYC, Intel Xeon).", "r²SCAN response to a field in VASP, with no result, 2 runs: 106 to 5,703 s each on 16 vCPUs (AMD EPYC)."]}